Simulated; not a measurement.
{"formula": "Ni3Pt3Ga2", "space_group": "Pmmm", "property": "magnetic ground state among collinear orders", "method": {"name": "r²SCAN", "program": "dft", "known_error": "On metals of V to Ni other than oxides and halides in our tests, it told rightly whether a magnet has a net moment or is an antiferromagnet in 82 of 96, made strong magnets' net moments 14% too large on average, and gave moments to 13 of 22 that have no magnetic order. Its competing phases and elements may have used any of our builds. Put on one zero, their energies agreed within 0.13 meV per atom in nine of ten, but about one magnetic run in fifty ended in another state."}, "notes": ["The moments are spins alone, and a site's is that within a sphere whose radius is about 0.4 of its atom's shortest bond.", "A label such as Ni1 counts that element's sites, in the structure's order.", "The values with spin–orbit coupling rest on a further run, with no atom moved and the spins started along c. All the others leave it out.", "Moments that are too large can reverse the polarisation's sign, as they do in iron.", "In our tests r²SCAN made most magnetic metals' net moments too large, a few by over half. A weak moment can be several times too large, and even a large one may not be real."], "caution": "Some of these results are doubtful; see the notes after them.", "structure": {"cell": {"a": 3.807, "b": 3.834, "c": 7.218}, "sites": [["Ni", "1a", 0, 0, 0], ["Ni", "2s", 0.5, 0, 0.2433], ["Pt", "1c", 0, 0, 0.5], ["Pt", "1f", 0.5, 0.5, 0], ["Pt", "1h", 0.5, 0.5, 0.5], ["Ga", "2r", 0, 0.5, 0.2438]], "relaxed_in": "r²SCAN", "starting_structure": "a calculated one from the Alexandria database"}, "values": {"magnetic_order": "ferromagnetic", "kind_of_order_is_decided_in_this_method": false, "net_moment_μB_per_formula_unit": 1.86, "magnetisation_T": 0.21, "site_moments_μB": {"Ni1": 0.55, "Ni2": 0.62, "Pt1": 0.12, "Pt2": 0.13, "Pt3": 0.1}, "spin_polarisation_at_fermi_level_percent": -50, "with_spin_orbit": {"sizes_of_spin_moments_μB": {"Ni": 0.57}, "net_spin_moment_μB_per_formula_unit": 1.78}, "without_it_on_the_same_k_points": {"sizes_of_spin_moments_μB": {"Ni": 0.59}, "net_spin_moment_μB_per_formula_unit": 1.81}, "list_of_orders": [{"order": "parallel spins", "energy_meV_per_magnetic_atom": 0}, {"order": "spins opposed in none of the Ni1–Ni2 pairs at 2.59 Å, none of the Ni2–Ni2 pairs at 3.52 Å, all at 3.71 Å and none of the Ni1–Ni1 pairs at 3.83 Å", "energy_meV_per_magnetic_atom": 2.9}, {"order": "spins opposed in half of the Ni1–Ni2 pairs at 2.59 Å, none of the Ni2–Ni2 pairs at 3.52 Å, all at 3.71 Å and all of the Ni1–Ni1 pairs at 3.83 Å (0.3 to 0.6 μB on Ni)", "energy_meV_per_magnetic_atom": 45}]}, "ground_state": {"method": "r²SCAN", "program": "dft", "energy_above_hull_meV_per_atom": 14}, "notes_on_the_results": {"notes": ["By their coarse meshes of k-points, the list's energies can be several meV off.", "The polarisation is averaged over about 0.1 eV, and is negative since it favours the minority spin.", "The magnetic order is undecided, since the lowest states are too close to rank with confidence. One of them has opposed spins and no net moment, and the values are for another.", "This is the lowest state found from 18 collinear starts. The list's distances and energies, per Ni, are from rougher runs with fewer k-points, on the structure relaxed from parallel spins. With the two compared states relaxed and with the full k-points, the best other state lies 2.3 meV per Ni higher. The list leaves out further states, from +46 up."]}}